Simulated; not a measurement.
{"formula": "Rb2Sn(OH)6", "space_group": "R-3", "property": "band gap under pressure", "method": {"name": "r²SCAN, from cells of slightly less and more volume with the shape and atoms relaxed, at 0 K", "program": "dft", "known_error": "In our tests of r²SCAN on nine mostly stiff crystals without moments, the gap's dE/d ln V was on average 1.0 eV from the measured one and its dE/dP 7 meV per GPa, though a soft crystal's error per GPa can be many times that."}, "notes": ["The slopes leave out spin–orbit coupling, which can change them.", "The remaining notes are on the crystal's structure and ground state.", "The gap in r²SCAN is typically 20 to 30% too narrow, by our tests."], "structure": {"cell": {"a": 6.793, "c": 12.818}, "sites": [["Rb", "6c", 0, 0, 0.291], ["Sn", "3a", 0, 0, 0], ["O", "18f", 0.0506, 0.4715, 0.7597], ["H", "18f", 0.0148, 0.5698, 0.8011]], "relaxed_in": "r²SCAN", "starting_structure": "a calculated one, made by putting other elements into a structure from the Materials Project or the Crystallography Open Database and relaxing it with the learned potential PET-OMat"}, "values": {"gap_slope_with_pressure_meV_per_GPa": 73.5, "gap_slope_with_log_volume_eV": -2.34, "least_direct_gap_slope_with_log_volume_eV": -2.3, "hydrostatic_bulk_modulus_GPa": 31.8}, "ground_state": {"method": "r²SCAN", "program": "dft", "energy_above_hull_meV_per_atom": 0, "band_gap_eV": 4.5, "band_gap_with_spin_orbit_eV": 4.5, "magnetic_order": "none"}, "notes_on_the_results": {"notes": ["With 2% less and more volume (steps of 0.02 in ln V), and the shape and atoms relaxed, the pressure changes by +0.68 and −0.60 GPa, which is a bulk modulus of 31.8 GPa. Each 1% of volume changes a by 0.38% and c by 0.25%.", "The r²SCAN gap changes by +48 meV when squeezed and by −45 meV when stretched, so dE/d ln V is −2.34 eV and dE/dP is 73.5 meV per GPa.", "The least direct gap changes by +47 meV when squeezed and by −45 meV when stretched, so its dE/d ln V is −2.30 eV and its dE/dP is 72.4 meV per GPa."]}, "run_times": {"this_property": ["r²SCAN relaxation in a fixed cell, 5 runs (15 atoms, 7×7×7 k-mesh): from 8 s (3 steps) to 26 s (6 steps) on 16 vCPUs (Intel Xeon), summing to 73 s.", "r²SCAN single point with band energies, 3 runs (15 atoms, 4×4×4 k-mesh): from 8 s (bands at 44 k-points) to 12 s (bands at 45 k-points) on 4 vCPUs (Intel Xeon), summing to 28 s.", "Together these used 21 vCPU-minutes."]}}